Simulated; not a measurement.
{"formula": "Na3Mg(CO3)2Cl", "space_group": "Fd-3", "property": "dielectric response", "method": {"name": "r²SCAN perturbation theory, at 0 K", "program": "dft", "known_error": "In our tests against measurements, in r²SCAN, electronic permittivities of main-group and closed-shell compounds were typically 4% too high (65 crystals), and static ones under 20 were 4% off (85, mostly measured at room temperature)."}, "notes": ["The indices and the reflectance, at normal incidence, hold well below the gap and above the vibrations, and the polarisability is by Clausius and Mossotti's relation.", "Tensors have x along a and y in the plane of a and b, and a Born tensor is that of the atom at its site's listed position, with a row for each direction of the field.", "The listed frequencies are harmonic, at Γ and transverse, with each degenerate set given once. Stability away from Γ wasn't calculated.", "The remaining notes are on the crystal's structure and ground state.", "The gap in r²SCAN is typically 20 to 30% too narrow, by our tests."], "values": {"static_permittivity": 5.63, "electronic_permittivity": 2.29, "ionic_permittivity": 3.34, "refractive_index": 1.51, "principal_refractive_indices": [1.513, 1.513, 1.513], "birefringence": 0.0, "reflectance_below_the_gap": 0.042, "electronic_polarisability_Å3_per_formula_unit": 12.3, "static_permittivity_tensor": [[5.63, 0, 0], [0, 5.63, 0], [0, 0, 5.63]], "electronic_permittivity_tensor": [[2.29, 0, 0], [0, 2.29, 0], [0, 0, 2.29]], "born_charges_e": [{"site": "Na", "mean": 1.09, "tensor": [[1.07, 0, 0], [0, 1.1, -0.01], [0, 0.06, 1.1]]}, {"site": "Mg", "mean": 2.25, "tensor": [[2.25, 0.1, 0.28], [0.28, 2.25, 0.1], [0.1, 0.28, 2.25]]}, {"site": "C", "mean": 2.09, "tensor": [[2.09, -0.95, -0.86], [-0.86, 2.09, -0.95], [-0.95, -0.86, 2.09]]}, {"site": "O", "mean": -1.45, "tensor": [[-1.02, 0.34, 0.11], [0.37, -1.89, -0.68], [0.11, -0.64, -1.43]]}, {"site": "Cl", "mean": -1.01, "tensor": [[-1.01, 0.02, 0.04], [0.04, -1.01, 0.02], [0.02, 0.04, -1.01]]}], "infrared_active_frequencies_cm-1": [61, 95, 119, 135, 144, 162, 167, 181, 196, 212, 221, 249, 273, 342, 364, 403, 712, 715, 871, 1119, 1457, 1471], "permittivity_that_each_adds": [0.07, 0.05, 0.09, 0.0, 0.16, 0.0, 0.23, 0.31, 0.97, 0.01, 0.06, 0.07, 0.42, 0.44, 0.02, 0.19, 0.0, 0.0, 0.02, 0.0, 0.13, 0.09], "other_optical_frequencies_cm-1": [103, 110, 119, 126, 138, 145, 145, 160, 168, 171, 192, 195, 208, 209, 214, 223, 227, 228, 251, 261, 270, 270, 272, 297, 316, 361, 373, 701, 711, 712, 716, 871, 884, 885, 1113, 1113, 1122, 1432, 1446, 1494, 1566], "highest_polar_longitudinal_frequency_cm-1": 1536}, "measured": ["The measured refractive index is 1.514, for visible light (quoted by Fleischer et al., U.S. Geological Survey Bulletin 1627, 1984).", "An index that is measured with visible or near-infrared light lies above its long-wavelength limit, and the more so the nearer the light is to the gap.", "Measured: refractive index 1.518 (northupite, single crystal, at 535 nm).", "Measured: refractive index 1.518 (northupite, single crystal, at 535 nm, Tl line, natural crystals, prism method).", "Measured: refractive index 1.51 (northupite, at 589 nm)."], "structure": {"origin_choice": 2, "cell": {"a": 14}, "sites": [["Na", "48f", 0.3981, 0.125, 0.125], ["Mg", "16c", 0, 0, 0], ["C", "32e", 0.2169, 0.2169, 0.2169], ["O", "96g", 0.014, 0.1046, 0.2711], ["Cl", "16d", 0.5, 0.5, 0.5]], "relaxed_in": "r²SCAN", "starting_structure": "a measured one from the Crystallography Open Database"}, "ground_state": {"method": "r²SCAN", "program": "dft", "energy_above_hull_meV_per_atom": 0, "magnetic_order": "none"}, "notes_on_the_results": {"notes": ["Of the 3.34 that the ions add to the mean permittivity, 0.97 comes from the vibration at 196 cm⁻¹ (kinetic energy 53% Na and 32% O), 0.44 from that at 342 cm⁻¹ (65% Mg and 31% O) and 0.42 from that at 273 cm⁻¹ (74% O and 16% Mg). The lowest vibration that adds 0.1 or more is at 144 cm⁻¹ (54% Cl, 18% O and 18% Na), and adds 0.16. The polar vibrations' mean frequency, weighted by what each adds and taken over inverse squares, is 207 cm⁻¹. That leaves out those under 95 cm⁻¹, which together add only 0.07.", "The lowest optical vibration's kinetic energy is 65% Cl, 15% Na and 15% O, and the highest one's 70% C and 30% O.", "The structure's symmetry forbids piezoelectricity."]}, "run_times": {"this_property": ["r²SCAN DFPT Γ-point phonons, permittivity and Born charges with their ground state (52 atoms, 16 k-points, further k-points of its own for the field's response): 62 s on 16 vCPUs (AMD EPYC)."]}}